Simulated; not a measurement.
{"formula": "BaPtZn3", "space_group": "Imma", "property": "electric field gradients and quadrupole couplings", "method": {"name": "r²SCAN", "program": "dft", "known_error": "These runs use's own PAW data, which differ from the ground state's."}, "notes": ["The gradients are for atoms at rest. Vzz is the tensor's principal value of largest size. A coupling is the size of eQVzz/h, for the isotope's tabulated quadrupole moment Q (Stone, IAEA, INDC(NDS)-0833, 2021). A site's number counts its element's sites in the structure's order.", "Spin–orbit coupling is left out, which can move the gradients at and beside Pt. In our tests it moved some heavy elements' by next to nothing, and Bi's in Bi₂Se₃ by over half.", "We haven't compared a gradient at Pt with measurement, so the known error doesn't cover it."], "caution": "Some of these results are doubtful; see the notes after them.", "structure": {"cell": {"a": 6.462, "b": 9.587, "c": 7.261}, "sites": [["Ba", "4e", 0, 0.25, 0.4098], ["Pt", "4a", 0, 0, 0], ["Zn", "4e", 0, 0.25, 0.9124], ["Zn", "8g", 0.25, 0.5513, 0.25]], "relaxed_in": "r²SCAN", "starting_structure": "a calculated one from the Open Quantum Materials Database"}, "values": {"sites": {"Ba": {"Vzz_1e21_V_per_m2": -3.32, "asymmetry": 0.7, "isotope": "137Ba", "quadrupole_coupling_size_MHz": 19.0, "highest_NQR_line_MHz": 10.2}, "Pt": {"Vzz_1e21_V_per_m2": -3.99, "asymmetry": 0.2, "Vzz_axis": "along a"}, "Zn1": {"Vzz_1e21_V_per_m2": -11.3, "asymmetry": 0.1, "isotope": "67Zn", "quadrupole_coupling_size_MHz": 33.3, "highest_NQR_line_MHz": 9.97}, "Zn2": {"Vzz_1e21_V_per_m2": -13.4, "asymmetry": 0.3, "isotope": "67Zn", "quadrupole_coupling_size_MHz": 39.6, "highest_NQR_line_MHz": 11.7}}}, "ground_state": {"method": "r²SCAN", "program": "dft", "energy_above_hull_meV_per_atom": 0, "magnetic_order": "none"}, "notes_on_the_results": {"notes": ["By Löwdin's projections in the DFT code, Pt's d orbitals hold 9.31 electrons, and dxy + dx²−y² − (dxz + dyz)/2 − dz² is −0.01, with z along the axis of Vzz. These counts move charge from anions to cations, so they compare only between sites with like neighbours, and to about 0.03 electron. A positive imbalance makes Vzz more positive, but uneven p orbitals, which aren't counted, often outweigh it.", "The gradient at Pt is what is left of large parts that cancel.", "At Ba, Zn1 and Zn2, a coarser mesh of k-points may change the gradient by up to a quarter, or by 0.04 × 10²¹ V/m² where it is small."]}, "run_times": {"this_property": ["r²SCAN single point with electric field gradients (10 atoms, 1,728 k-points): 59 s on 4 vCPUs (Intel Xeon).", "r²SCAN single point with electric field gradients on a coarser k-mesh as a check (10 atoms, 10×10×10 k-mesh): 91 s on 4 vCPUs (Intel Xeon).", "r²SCAN single point (10 atoms, 384 k-points): 38 s on 4 vCPUs (AMD EPYC).", "Together these used 13 vCPU-minutes."]}}